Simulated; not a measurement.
{"series": "CH3C(O)2CHC(CH3)O* → CH3C(CH)O* + CH3C(O)O*, on the clean faces of conductors", "what_changes": "the face", "about": "These values are gathered from the members' own records, and the series may have further members that aren't given here. A pair of members is compared in the methods that have both. The methods disagree on it if two put it in opposite orders, each by more than any stated margin, and it's otherwise too close to tell if one is within that margin. Signs are counted likewise. A percentage is null where the mean size is within the margin. Agreement between methods doesn't show that they're right.", "quantities": [{"quantity": "the reaction's energy, in eV", "methods_and_checks": ["Plane-wave PAW DFT. rev-vdW-DF2 made the structures and vibrations, from starts that learned potentials proposed, and r²SCAN+rVV10, optB88-vdW and RPBE are single points on those structures. optB88-vdW is close kin to rev-vdW-DF2, so their agreement shows little, and RPBE has no dispersion, so it binds large fragments too weakly. A star marks what is adsorbed. Each fragment is alone in its cell on a clean face, where a film that grows is crowded and rough. Energies are electronic, with no zero-point energy unless they say so. Against 9 binding energies of H, O and small molecules on Ru, Rh and Ir, derived from measurements, the mean absolute error was 0.33 eV (29% of the mean size) in rev-vdW-DF2, 0.49 (43%) in r²SCAN+rVV10, 0.33 (29%) in optB88-vdW and 0.29 (25%) in RPBE. In rev-vdW-DF2, all of them were too strong. RPBE's error is mostly that of NH₃ and two alkanes, which it binds too weakly or not at all. In rev-vdW-DF2, 7 differences between them of over 0.2 eV (0.61 on average) were 25% off, and 100% had the right sign. So rev-vdW-DF2 missed our pass mark (0.2 eV and 25%, with differences under 50% off and 85% right in sign). Trends between faces are barely tested. No measured case had a halogen, a precursor or a large ligand, or was on Mo or a compound."], "members": [{"member": "Co(0001)", "rev-vdW-DF2": -0.65, "r²SCAN+rVV10": -0.22, "optB88-vdW": -0.68, "RPBE": -1.14}, {"member": "Cu(111)", "rev-vdW-DF2": -0.78, "r²SCAN+rVV10": -0.72, "optB88-vdW": -0.73, "RPBE": -1.37}, {"member": "Ir(111)", "rev-vdW-DF2": -1.23, "r²SCAN+rVV10": -1.32, "optB88-vdW": -1.22, "RPBE": -1.56}, {"member": "Ir(211)", "rev-vdW-DF2": -1.66, "r²SCAN+rVV10": -1.78, "optB88-vdW": -1.69, "RPBE": -2.16}, {"member": "Mo(321)", "rev-vdW-DF2": -0.5, "r²SCAN+rVV10": -0.52, "optB88-vdW": -0.45, "RPBE": -0.9}, {"member": "Ni(111)", "rev-vdW-DF2": -1.13, "r²SCAN+rVV10": -0.8, "optB88-vdW": -1.17, "RPBE": -1.84}, {"member": "Pt(111)", "rev-vdW-DF2": -1.48, "r²SCAN+rVV10": -1.56, "optB88-vdW": -1.45, "RPBE": -1.78}, {"member": "Rh(111)", "rev-vdW-DF2": -1.4, "r²SCAN+rVV10": -1.46, "optB88-vdW": -1.41, "RPBE": -1.89}, {"member": "Ru(0001)", "rev-vdW-DF2": -1.09, "r²SCAN+rVV10": -1.09, "optB88-vdW": -1.13, "RPBE": -1.66}], "agreement": {"margin": 0.05, "all methods but RPBE": {"on_each_member's_sign": {"agree": 9, "disagree": 0}, "on_each_pair's_order": {"agree": 31, "disagree": 1, "too_close_to_tell": 4}}, "all methods": {"on_each_member's_sign": {"agree": 9, "disagree": 0}, "on_each_pair's_order": {"agree": 28, "disagree": 6, "too_close_to_tell": 2}}, "r²SCAN+rVV10 against rev-vdW-DF2": {"on_each_member's_sign": {"agree": 9, "disagree": 0}, "on_each_pair's_order": {"agree": 34, "disagree": 1, "too_close_to_tell": 1}, "mean_difference": 0.05, "mean_absolute_difference_as_percent_of_the_mean_size": 12.0, "mean_absolute_difference_in_changes_between_members_as_percent_of_their_mean_size": 44.7}, "optB88-vdW against rev-vdW-DF2": {"on_each_member's_sign": {"agree": 9, "disagree": 0}, "on_each_pair's_order": {"agree": 32, "disagree": 0, "too_close_to_tell": 4}, "mean_difference": -0.00111, "mean_absolute_difference_as_percent_of_the_mean_size": 2.9, "mean_absolute_difference_in_changes_between_members_as_percent_of_their_mean_size": 9.3}, "RPBE against rev-vdW-DF2": {"on_each_member's_sign": {"agree": 9, "disagree": 0}, "on_each_pair's_order": {"agree": 30, "disagree": 4, "too_close_to_tell": 2}, "mean_difference": -0.487, "mean_absolute_difference_as_percent_of_the_mean_size": 44.2, "mean_absolute_difference_in_changes_between_members_as_percent_of_their_mean_size": 32.5}}}, {"quantity": "the barrier, as the rise from the reactants to the highest of them, the top and the products, in eV", "methods_and_checks": ["Plane-wave PAW DFT. rev-vdW-DF2 made the structures and vibrations, from starts that learned potentials proposed, and r²SCAN+rVV10, optB88-vdW and RPBE are single points on those structures. optB88-vdW is close kin to rev-vdW-DF2, so their agreement shows little, and RPBE has no dispersion, so it binds large fragments too weakly. A star marks what is adsorbed. Each fragment is alone in its cell on a clean face, where a film that grows is crowded and rough. Energies are electronic, with no zero-point energy unless they say so. Against 15 barriers of small molecules on Ru, Rh, Ir and NiAl, derived from measurements (three are those of functionals that match molecular beams, one of them RPBE), the mean absolute error was 0.41 eV (46% of the mean size) in rev-vdW-DF2, 0.50 (55%) in r²SCAN+rVV10, 0.35 (39%) in optB88-vdW and 0.16 (18%) in RPBE. On average rev-vdW-DF2 put the 7 from the gas 0.56 eV (77%) too low, the 5 splittings on the surface 0.29 eV (31%) too low and the 3 recombinations 0.28 eV (22%) too high. In rev-vdW-DF2, 29 differences between them of over 0.2 eV (0.87 on average) were 58% off, and 86% had the right sign. So rev-vdW-DF2 missed our pass mark (0.2 eV and 25%, with differences under 50% off and 85% right in sign). RPBE met it. Trends between faces are barely tested. No measured case had a halogen, a precursor or a large ligand, or was on Mo or a silicide."], "members": [{"member": "Co(0001)", "rev-vdW-DF2": 0.39, "r²SCAN+rVV10": 0.59, "optB88-vdW": 0.41, "RPBE": 0.35}, {"member": "Cu(111)", "rev-vdW-DF2": 0.43, "r²SCAN+rVV10": 0.45, "optB88-vdW": 0.49, "RPBE": 0.36}, {"member": "Ir(111)", "rev-vdW-DF2": 0.16, "r²SCAN+rVV10": 0.17, "optB88-vdW": 0.15, "RPBE": 0.12}, {"member": "Ir(211)", "rev-vdW-DF2": 0.29, "r²SCAN+rVV10": 0.28, "optB88-vdW": 0.22, "RPBE": 0.31}, {"member": "Mo(321)", "rev-vdW-DF2": 0.46, "r²SCAN+rVV10": 0.47, "optB88-vdW": 0.58, "RPBE": 0.7}, {"member": "Ni(111)", "rev-vdW-DF2": 0.24, "r²SCAN+rVV10": 0.43, "optB88-vdW": 0.25, "RPBE": 0.18}, {"member": "Pt(111)", "rev-vdW-DF2": 0.14, "r²SCAN+rVV10": 0.16, "optB88-vdW": 0.12, "RPBE": 0.1}, {"member": "Rh(111)", "rev-vdW-DF2": 0.19, "r²SCAN+rVV10": 0.24, "optB88-vdW": 0.16, "RPBE": 0.0}, {"member": "Ru(0001)", "rev-vdW-DF2": 0.36, "r²SCAN+rVV10": 0.44, "optB88-vdW": 0.28, "RPBE": 0.08}], "agreement": {"margin": 0.05, "all methods but RPBE": {"on_each_member's_sign": {"agree": 9, "disagree": 0}, "on_each_pair's_order": {"agree": 21, "disagree": 2, "too_close_to_tell": 13}}, "all methods": {"on_each_member's_sign": {"agree": 8, "disagree": 0, "too_close_to_tell": 1}, "on_each_pair's_order": {"agree": 16, "disagree": 7, "too_close_to_tell": 13}}, "r²SCAN+rVV10 against rev-vdW-DF2": {"on_each_member's_sign": {"agree": 9, "disagree": 0}, "on_each_pair's_order": {"agree": 21, "disagree": 1, "too_close_to_tell": 14}, "mean_difference": 0.0633, "mean_absolute_difference_as_percent_of_the_mean_size": 22.2, "mean_absolute_difference_in_changes_between_members_as_percent_of_their_mean_size": 59.4}, "optB88-vdW against rev-vdW-DF2": {"on_each_member's_sign": {"agree": 9, "disagree": 0}, "on_each_pair's_order": {"agree": 27, "disagree": 0, "too_close_to_tell": 9}, "mean_difference": 0.0, "mean_absolute_difference_as_percent_of_the_mean_size": 15.8, "mean_absolute_difference_in_changes_between_members_as_percent_of_their_mean_size": 50.6}, "RPBE against rev-vdW-DF2": {"on_each_member's_sign": {"agree": 8, "disagree": 0, "too_close_to_tell": 1}, "on_each_pair's_order": {"agree": 22, "disagree": 2, "too_close_to_tell": 12}, "mean_difference": -0.0511, "mean_absolute_difference_as_percent_of_the_mean_size": 36.8, "mean_absolute_difference_in_changes_between_members_as_percent_of_their_mean_size": 106.9}}}]}